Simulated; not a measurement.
{"formula": "Ba2CuPtO6", "space_group": "P-3m1", "property": "optical response and colour of a metal", "method": {"name": "r²SCAN+U (U = 3 eV on Cu)", "program": "dft", "known_error": "In our tests on 21 metals, its reflectance near 633 nm missed the measured one by 4 percentage points in the median, but by 19 to 28 in copper, TiN and AuAl₂, and in an earlier test by 38 in VN."}, "notes": ["The spectrum is that of independent particles, without local fields or spin–orbit coupling. The free electrons' damping isn't calculated, but taken as 0.1 eV. The transitions between bands are smeared by 0.1 eV, and their lifetimes, which would smooth peaks and dips, are left out.", "A reflectance is a flat surface's at normal incidence, and the colour is that of its mirror reflection in daylight. They and ε are means over polarisations. The film is free-standing and has that mean ε, and the sunlight is AM1.5G. The sphere is far smaller than the wavelength, and a value for a range is a mean over photon energy. The dip is the lowest clear local minimum from 390 to 750 nm, and its place is only rough.", "These are the figures of the magnetic order that is given, and can change much with that order. The plasma energy and colour can be far off if the moments are false.", "The lowest plasmon is taken as the first energy at which ε₁ rises through zero with an ε₂ under 2, or under 5 if that zero is sharp.", "The remaining notes are on the crystal's structure and ground state.", "r²SCAN+U can choose the wrong magnetic order, or give one to a crystal that really has none."], "caution": "The crystal's structure or ground state is in some doubt; see the notes after the results.", "structure": {"cell": {"a": 5.705, "c": 5.098}, "sites": [["Ba", "2d", "1/3", "2/3", 0.2388], ["Cu", "1a", 0, 0, 0], ["Pt", "1b", 0, 0, 0.5], ["O", "6i", 0.1548, 0.8452, 0.7492]], "relaxed_in": "r²SCAN+U (U = 3 eV on Cu)", "starting_structure": "a calculated one from the Alexandria database"}, "values": {"unscreened_plasma_energy_of_free_electrons_eV": 1.54, "least_unscreened_plasma_energy_over_polarisations_eV": 0.89, "polarisation_of_plasmon_and_onset": "along c", "lowest_plasmon_eV": null, "interband_onset_eV": 0.46, "reflectance_percent": {"450 nm": 20, "550 nm": 23, "633 nm": 19, "650 nm": 18}, "permittivity_at_633_nm": {"ε1": 6.0, "ε2": 2.0}, "dip_in_reflectance": {"wavelength_nm": 390, "reflectance_percent": 12}, "interband_ε2": {"0.5 eV": 1.0, "0.75 eV": 1.4, "1 eV": 1.7, "1.25 eV": 2.3, "1.5 eV": 3.4, "2 eV": 2.1, "3 eV": 1.9, "5 eV": 5.1}, "colour_CIELAB": {"L*": 55, "a*": -6, "b*": 5, "C*": 8}, "sunlight_absorbed_by_an_opaque_piece_percent": 80, "daylight_through_a_10_nm_film_percent": 63, "width_of_hyperbolic_range_eV": 0.07, "absorption_of_a_small_sphere_in_water_um2_per_um3": {"400 to 700 nm": 12, "700 to 1350 nm": 4.6}, "mean_interband_ε2_from_800_to_2500_nm": 2.0}, "ground_state": {"method": "r²SCAN+U", "program": "dft", "energy_above_hull_meV_per_atom": 63, "magnetic_order": "ferromagnetic", "kind_of_order_is_decided_in_this_method": false}, "notes_on_the_results": {"notes": ["The free electrons' plasma energy is 1.54 eV (0.9 across c and 2.4 along c). The plasmon is given for light polarised along c, where the crystal conducts best. That polarisation's ε₁ first rises through zero at 0.84 eV, but with an ε₂ of 2.5 that is too damped to count as a plasmon. With such a loss a zero counts only if its width is under a fifth of its energy, and this one's width is 0.24 eV, which depends on the assumed damping. That polarisation has no plasmon up to 24 eV. By axis, the lowest plasmons are: 0.49 eV across c and none under 8 eV (a zero at 0.84 eV is too damped) along c.", "Up to 8 eV, the mean ε₂ of the transitions between bands has local peaks of 3.5 at 1.5 eV, 5.6 at 2.4 eV, 5.5 at 4.9 eV and 5.7 at 6.2 eV. For light polarised along c, the ε₂ of the transitions between bands first reaches 1 at 0.46 eV.", "At 633 nm, depending on the polarisation, it reflects 19% across c and 21% along c, a contrast of 3 points by the unrounded values.", "Between 0.5 and 5 eV, a small sphere of it in water absorbs with its most prominent peak at 2.76 eV, where its cross-section for each volume is 20 μm² per μm³ and ε is −0.14 + 4.6i for the polarisation that absorbs most. By 5 eV that cross-section has risen further, to 30. The sphere's plasmon needs ε₁ near −3.5 and a small ε₂.", "From 0.53 eV to 0.60 eV the crystal is hyperbolic: ε₁ is negative for one polarisation and positive for another, and in both larger in size than ε₂. The loss matters least at 0.55 eV, where ε is 1.7 + 1.2i across c and −7.7 + 5.4i along c. Its lower end is set by the positive ε₁, and just beyond it ε is 0.97 + 1.2i across c. Its upper end is set by the negative ε₁, and just beyond it ε is −5.2 + 5.2i along c.", "The remaining notes are on the crystal's structure and ground state.", "The magnetic order is undecided, since the lowest states are too close to rank with confidence.", "The crystal comes out as a metal with its U, which suits insulators: a U favours moments, and an order of charges or orbitals that would open a gap can be missed.", "Spin–orbit coupling takes the ground state's density of states at the Fermi level from 0.44 to 0.17 per eV per atom."]}, "run_times": {"this_property": ["r²SCAN+U single point with independent-particle optics (10 atoms, 10×10×10 k-mesh, 108 bands, k·p interpolation between the k-points, spin-polarised): 39 s on 16 vCPUs (AMD EPYC)."]}}